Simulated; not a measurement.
{"property": "formation energy and charge levels of a defect in a 2D semiconductor or insulator", "host": "monolayer SnSe (puckered)", "formula": "SnSe", "defect": "the atoms of OH on a site of Se", "symbol": "OH_Se", "series": ["Groups on a site of Se, in monolayer SnSe, with what is put in changing", "Monolayers with OH on the site of an anion, with the host changing"], "method": "Plane-wave PAW DFT in our DFT code, on a free-standing monolayer that repeats only in its plane, with no symmetry and no vibrations. r²SCAN+rVV10 made 91 rough relaxations in a cell of 48 sites at one k-point, from different sites, remade bonds, random moves and net spins, and from the lowest neutral shapes among 120 relaxations in the learned potential PET-MAD and in another. r²SCAN+rVV10 relaxed the lowest few at each charge in the main cell of 100 sites at Γ, and HSE06, which has no dispersion here, relaxed the lowest few of those, and each charge's shape at the next. r²SCAN+rVV10 also tried HSE06's lowest. rev-vdW-DF2 relaxed only r²SCAN+rVV10's lowest, or failing that HSE06's. Each of these three functionals has its own lattice, which is held. Forces were brought under 0.025 eV/Å. The charges from −2 to +2 were tried. The screened hybrid is a single point on HSE06's structure. It is r²SCAN with a share of exact exchange that follows the sheet's calculated screening, from 7% at short range to 100% at long range. Spin–orbit coupling is only in the values that name it, which are single points with any moment along the normal. Each listed charge's lowest state in the main cell was tested by our DFT code's search for lower electronic states. A charged cell is corrected to a lone defect by our own form of the dielectric-slab correction (after Komsa and others, Phys. Rev. X 4, 031044), with r²SCAN+rVV10's static polarisabilities and the far atoms' potentials.", "lab_check_and_known_error": "This kind missed its lab check for levels, sites and ionisation energies, and passed it for the type of doping. The levels were measured by tunnelling in Mo and W dichalcogenides on substrates, while these sheets are free, and are themselves uncertain by 0.1 to 0.35 eV. With spin–orbit shifts added, HSE06's one-electron levels missed 21 measured depths by 0.30 eV on average (14% of the gap, against a mark of 10%), mostly by being shallower, and ordered 87% of clearly different pairs rightly. Its charge transition levels missed 12 by 0.29 eV (15%), the screened hybrid's by 0.27 (14%), and both ordered only 55% rightly. HSE06 had the measured type of doping in 24 of 26 cases, and the site, shape or spin in 10 of 14, some of them measured on thicker crystals, and two hosts' ionisation energies missed by 3% on average. Before doubtful measurements were set aside those were 25 of 29, 10 of 15 and, for three hosts, 6%. No formation energy was checked against a measurement. In r²SCAN+rVV10, and mostly in Mo and W dichalcogenides, a cell about twice as large moved formation energies and levels by 0.02 eV on average (under 1% of the mean energy or gap), though a shallow carrier's can move by 0.2. In that functional VASP repeated 49 formation energies to 0.02 eV on average (0.7% of their mean size), and 99 levels to under 0.01 eV (0.3% of the gap). In 59 cases from across this kind, a search with three times the starts found an HSE06 state that was over 0.1 eV lower (4% of a typical gap) at 10 of 195 charges, by up to 0.85 eV, though at none in a Mo or W dichalcogenide.", "definitions": "A defect counts as named while its guests stay near their sites and no other atom leaves its own by most of a bond. Other defects of the same atoms, such as swaps, weren't searched in full. Charge transition levels are thermodynamic, between the lowest shapes and spins found at each charge, and include the weakly screened energy of charging a sheet in vacuum. Of the band gaps, only the screened hybrid's and G₀W₀'s have that energy too, so a level just beyond another method's edge (a negative depth) can be inside a free sheet's gap. The screened hybrid's depths can be a few tenths of an eV too large, as its gap is mostly wider than G₀W₀'s and lacks spin–orbit coupling. A substrate or a dielectric would narrow the gap, and make donors and acceptors shallower. A carrier spreads over the cell if its mean weight on the outer half of the atoms is over 60% of that on all. A charge that is only such a carrier isn't counted, and a method that doesn't hold a charge has no value for its levels. A defect that is positive at mid-gap acts as a donor, and one that is negative as an acceptor, while a neutral one may still be a deep trap. There two charges are given where a level lies within 0.1 eV, and a neutral defect's spread carrier counts as given up. The screening length is 2π times the in-plane polarisability. One-electron levels are Kohn–Sham eigenvalues above that method's valence band, aligned by the far atoms with no charge correction. They're among the ten bands on either side of the last filled one, less those that spread over the cell. Without spin or spin–orbit coupling each holds two electrons. HSE06's solid reservoirs have r²SCAN+rVV10's cells, which are scaled to its own minimum unless they hold layers, chains or molecules. In a limit that is rich in one of the host's elements, the monolayer sets the other's, and no further compound is considered. A method in which the monolayer is unstable against its elements has no such limits. Heights count from the bent sheet, and nearest atoms are in Å from the defect's middle, with z along the normal. Moments are Hirshfeld's. A small v is a vacancy.", "notes": ["OH_Se(-1) is counted, in r²SCAN+rVV10 and the runs that start from it, with another shape. There: One O lies 0.72 Å inwards and 0.63 Å sideways from a site of Se, with 3 Sn at 2.11 and 2.17 (×2) Å. One H lies 0.22 Å beyond the sheet's outer plane of atoms, bridging two atoms, with 2 Sn at 1.99 Å. Around a taken site of Se, Sn–Sn has closed from 4.17 to 3.44 Å and Sn–Sn has closed from 4.23 to 3.72 Å (×2). The sheet bends by 0.2 Å across the cell.", "OH_Se(-2) fits the model of its charge poorly, so its correction is less sure.", "At the charge +2, r²SCAN+rVV10 didn't hold a further hole at the defect.", "In the screened hybrid the charge -2 isn't listed as stable, since it's the lowest only at Fermi levels where the perfect sheet itself traps carriers, or within 0.05 eV of those."], "host_values": {"lattice_constants_Å": {"HSE06": [4.196, 4.51], "r²SCAN+rVV10": [4.168, 4.492], "rev-vdW-DF2": [4.267, 4.393]}, "bonds_in_HSE06_Å": {"Sn–Se": [2.69, 2.82]}, "band_gap_eV": {"HSE06": 1.6, "screened hybrid": 2.19, "r²SCAN+rVV10": 1.39, "rev-vdW-DF2": 1.01, "r²SCAN+rVV10 with spin–orbit coupling": 1.3, "G₀W₀ from r²SCAN, on HSE06's structure": 2.22}, "valence_band_from_the_vacuum_eV": {"HSE06": -4.77, "screened hybrid": -5.08, "r²SCAN+rVV10": -4.65, "rev-vdW-DF2": -4.53, "r²SCAN+rVV10 with spin–orbit coupling": -4.64}, "static_screening_length_in_r²SCAN+rVV10_Å": 116.7, "carriers_trapped_by_the_perfect_sheet": {"about": "In the same cells and methods, the sheet with no defect was searched for a pair of holes or of electrons that traps itself, from joined atoms and broken bonds, and in HSE06 for a single carrier, from a few distortions. A positive depth means that they are lower trapped than in the band, and a negative one that the state is metastable. No barrier to trapping was calculated, and none of this was checked against a measurement.", "states": [{"carriers": "two electrons", "structure_in_HSE06": "Of the host's atoms, these have drawn together: Se–Sn from 3.37 to 2.87 Å, Se–Sn from 3.37 to 2.95 Å and Sn–Sn from 4.20 to 3.13 Å. Of the host's atoms, these have drawn apart: Se–Sn from 2.82 to 3.43 Å (×2). The sheet bends by 0.4 Å across the cell.", "transition": "(0/-2)", "below_the_conduction_band_eV": {"HSE06": -0.22, "screened hybrid": 0.1, "r²SCAN+rVV10": -0.31}}]}, "formation_energy_eV_per_formula_unit": {"HSE06": -0.79, "r²SCAN+rVV10": -0.65, "rev-vdW-DF2": -0.69}}, "formation_energy_when_neutral_eV": {"caution": "Some of these results are doubtful; see the notes after them.", "from O₂ gas, H₂ gas and solid Se (P3_121)": {"HSE06": -0.55, "r²SCAN+rVV10": -0.84, "rev-vdW-DF2": -0.97}, "on the two limits": "They are lower bounds, since a guest's own compounds with the host's elements may form first, which can raise them by several eV.", "Sn-rich, with O from O₂ gas and H from H₂ gas": {"HSE06": -1.33, "r²SCAN+rVV10": -1.5, "rev-vdW-DF2": -1.66}, "Se-rich, with O from O₂ gas and H from H₂ gas": {"HSE06": -0.55, "r²SCAN+rVV10": -0.84, "rev-vdW-DF2": -0.97}, "notes_on_the_results": {"caution": ["In rev-vdW-DF2 a carrier spreads over the cell, unlike in HSE06."]}}, "charge_with_the_Fermi_level_at_mid_gap": {"HSE06": "+1", "screened hybrid": "+1", "r²SCAN+rVV10": "+1", "rev-vdW-DF2": "+1"}, "charges_stable_within_the_gap": {"HSE06": [1, -1], "screened hybrid": [1, -1]}, "charge_transition_levels": [{"transition": "(+1/0)", "caution": "Some of these results are doubtful; see the notes after them.", "from_the_vacuum_eV": {"HSE06": -3.58, "screened hybrid": -3.68, "r²SCAN+rVV10": -3.69, "rev-vdW-DF2": -3.82, "r²SCAN+rVV10 with spin–orbit coupling": -3.71}, "above_the_valence_band_eV": {"HSE06": 1.19, "screened hybrid": 1.4, "r²SCAN+rVV10": 0.96, "rev-vdW-DF2": 0.71, "r²SCAN+rVV10 with spin–orbit coupling": 0.93}, "below_the_conduction_band_eV": {"HSE06": 0.41, "screened hybrid": 0.79, "r²SCAN+rVV10": 0.43, "rev-vdW-DF2": 0.3, "r²SCAN+rVV10 with spin–orbit coupling": 0.37}, "notes_on_the_results": {"caution": ["In rev-vdW-DF2 a carrier spreads over the cell, unlike in HSE06. In HSE06 the charge 0 is never the lowest (negative U)."]}}, {"transition": "(0/-1)", "caution": "Some of these results are doubtful; see the notes after them.", "from_the_vacuum_eV": {"HSE06": -3.83, "screened hybrid": -3.76, "r²SCAN+rVV10": -3.87, "rev-vdW-DF2": -3.78, "r²SCAN+rVV10 with spin–orbit coupling": -3.86}, "above_the_valence_band_eV": {"HSE06": 0.94, "screened hybrid": 1.32, "r²SCAN+rVV10": 0.78, "rev-vdW-DF2": 0.75, "r²SCAN+rVV10 with spin–orbit coupling": 0.78}, "below_the_conduction_band_eV": {"HSE06": 0.66, "screened hybrid": 0.87, "r²SCAN+rVV10": 0.6, "rev-vdW-DF2": 0.26, "r²SCAN+rVV10 with spin–orbit coupling": 0.52}, "notes_on_the_results": {"caution": ["In rev-vdW-DF2 a carrier spreads over the cell, unlike in HSE06. At the charge -1, r²SCAN+rVV10 has another shape or spin than HSE06, and rev-vdW-DF2 starts from that. In that shape the group has parted. In HSE06 the charge 0 is never the lowest (negative U)."]}}, {"transition": "(-1/-2)", "caution": "Some of these results are doubtful; see the notes after them.", "from_the_vacuum_eV": {"HSE06": -2.77, "screened hybrid": -2.93, "r²SCAN+rVV10": -2.76, "r²SCAN+rVV10 with spin–orbit coupling": -2.8}, "above_the_valence_band_eV": {"HSE06": 2.01, "screened hybrid": 2.15, "r²SCAN+rVV10": 1.9, "r²SCAN+rVV10 with spin–orbit coupling": 1.84}, "below_the_conduction_band_eV": {"HSE06": -0.41, "screened hybrid": 0.04, "r²SCAN+rVV10": -0.51, "r²SCAN+rVV10 with spin–orbit coupling": -0.54}, "notes_on_the_results": {"caution": ["In HSE06 and the screened hybrid the perfect sheet's own level for trapped electrons is deeper than this one or within 0.2 eV of it, so in this step the defect holds them little better, if at all. At the charge -1, r²SCAN+rVV10 has another shape or spin than HSE06, and rev-vdW-DF2 starts from that. In that shape the group has parted."]}}, {"transition": "(+1/-1)", "caution": "Some of these results are doubtful; see the notes after them.", "from_the_vacuum_eV": {"HSE06": -3.71, "screened hybrid": -3.72, "r²SCAN+rVV10": -3.78, "rev-vdW-DF2": -3.8, "r²SCAN+rVV10 with spin–orbit coupling": -3.79}, "above_the_valence_band_eV": {"HSE06": 1.07, "screened hybrid": 1.36, "r²SCAN+rVV10": 0.87, "rev-vdW-DF2": 0.73, "r²SCAN+rVV10 with spin–orbit coupling": 0.86}, "below_the_conduction_band_eV": {"HSE06": 0.53, "screened hybrid": 0.83, "r²SCAN+rVV10": 0.52, "rev-vdW-DF2": 0.28, "r²SCAN+rVV10 with spin–orbit coupling": 0.44}, "notes_on_the_results": {"caution": ["At the charge -1, r²SCAN+rVV10 has another shape or spin than HSE06, and rev-vdW-DF2 starts from that. In that shape the group has parted."]}}], "agreement_of_the_methods": "HSE06, r²SCAN+rVV10 and rev-vdW-DF2 agree on the sign of the formation energy from the elements, and span 0.42 eV, or 43% of the largest. HSE06, screened hybrid, r²SCAN+rVV10 and rev-vdW-DF2 agree on its charge at mid-gap. From the vacuum, the 4 functionals' (+1/0) levels span 0.24 eV, or 15% of HSE06's gap. From the vacuum, the 4 functionals' (0/-1) levels span 0.11 eV, or 7% of HSE06's gap. From the vacuum, the 3 functionals' (-1/-2) levels span 0.17 eV, or 11% of HSE06's gap. From the vacuum, the 4 functionals' (+1/-1) levels span 0.09 eV, or 6% of HSE06's gap.", "states": [{"charge": 1, "method": "HSE06", "net_spin_μB": 0, "structure": "One O lies 0.69 Å inwards and 0.48 Å sideways from a site of Se, with 1 H at 0.96 Å and 2 Sn at 2.17 and 2.26 Å. From it, that site's other neighbours are 1 Sn at 3.45 Å. One H lies 0.27 Å sideways from a site of Se, with 1 O at 0.96 Å. Of the host's atoms, these have drawn together: Se–Sn from 3.37 to 2.83 Å. The sheet bends by 0.1 Å across the cell.", "Bader_charges_e": ["O -1.30", "H +0.57"], "one_electron_levels_in_the_gap_eV": {"HSE06": [], "r²SCAN+rVV10 with spin–orbit coupling": []}, "charge_correction_eV": 0.43, "nearest_atoms": ["O 0.20 0.27 0.47", "H -0.20 -0.27 1.16", "Sn -0.11 -0.33 -1.59", "Sn 1.74 1.75 1.20", "Sn -2.24 -2.71 1.53", "Sn -2.51 2.22 1.32", "Sn 1.93 -2.69 1.34", "Se 1.90 2.30 -1.40", "Se -2.20 -2.11 -1.09", "Se 1.90 -2.29 -1.32", "Se -2.27 2.28 -1.34", "Se 3.95 0.01 1.11"]}, {"charge": 0, "method": "HSE06", "net_spin_μB": 1, "structure": "One O lies 0.70 Å inwards and 0.59 Å sideways from a site of Se, with 1 H at 0.98 Å and 2 Sn at 2.17 and 2.27 Å. From it, that site's other neighbours are 1 Sn at 3.54 Å. One H lies 0.22 Å inwards and 0.25 Å sideways from a site of Se, with 1 O at 0.98 Å.", "largest_moments_μB": ["Sn 0.45", "H 0.06"], "Bader_charges_e": ["O -1.31", "H +0.53"], "one_electron_levels_in_the_gap_eV": {"HSE06": ["0.82: up, filled, 58% on Sn, 25% on Se, 14% on H"], "r²SCAN+rVV10 with spin–orbit coupling": ["0.69: filled"]}, "nearest_atoms": ["O -0.41 -0.07 0.46", "H 0.41 0.07 0.97", "Sn 0.04 -0.39 -1.63", "Sn -1.73 1.62 1.20", "Sn 2.35 1.85 1.58", "Sn -1.93 -2.62 1.25", "Sn 2.23 -2.63 1.45", "Se -1.97 -2.32 -1.44", "Se -1.91 2.29 -1.38", "Se 2.27 2.21 -1.08", "Se 2.18 -2.14 -1.19", "Se -3.99 -0.03 1.08", "Se 4.40 -0.01 1.30"], "next_states_found": [{"higher_by_eV": {"HSE06": 0.07}, "net_spin_μB": 1, "structure": "One O lies 0.70 Å inwards and 0.48 Å sideways from a site of Se, with 1 H at 0.97 Å and 2 Sn at 2.17 and 2.26 Å. From it, that site's other neighbours are 1 Sn at 3.34 Å. One H lies 0.31 Å sideways from a site of Se, with 1 O at 0.97 Å. Of the host's atoms, these have drawn together: Se–Sn from 3.37 to 2.92 Å."}, {"higher_by_eV": {"HSE06": 0.09}, "net_spin_μB": 1, "structure": "One O lies 0.43 Å outwards and 1.06 Å sideways from a site of Se, with 1 H at 0.97 Å and 2 Sn at 2.22 Å. From it, that site's other neighbours are 1 Sn at 3.37 Å. One H lies 0.16 Å outwards and 0.14 Å sideways from a site of Se, with 1 O at 0.97 Å. The sheet bends by 0.2 Å across the cell."}]}, {"charge": -1, "method": "HSE06", "net_spin_μB": 0, "structure": "One O lies 0.41 Å outwards and 1.05 Å sideways from a site of Se, with 1 H at 0.98 Å and 2 Sn at 2.21 Å. From it, that site's other neighbours are 1 Sn at 3.44 Å. One H lies 0.09 Å outwards and 0.15 Å sideways from a site of Se, with 1 O at 0.98 Å. Of the host's atoms, these have drawn apart: Se–Sn from 2.82 to 3.41 Å and Se–Sn from 2.82 to 3.43 Å. The sheet bends by 0.2 Å across the cell.", "Bader_charges_e": ["O -1.31", "H +0.54"], "one_electron_levels_in_the_gap_eV": {"HSE06": [], "r²SCAN+rVV10 with spin–orbit coupling": []}, "charge_correction_eV": 0.43, "nearest_atoms": ["O 0.00 0.45 1.69", "H 0.00 -0.45 1.32", "Sn 1.98 1.45 1.64", "Sn -1.98 1.45 1.64", "Sn 0.00 -1.28 -1.28", "Sn -1.70 -2.99 1.06", "Sn 1.71 -3.00 1.06", "Se 0.00 3.99 1.32", "Se 2.04 1.66 -1.04", "Se -2.04 1.66 -1.04", "Se 4.05 -0.62 1.25", "Se -4.05 -0.62 1.25"], "next_states_found": [{"higher_by_eV": {"HSE06": 0.12}, "net_spin_μB": 0, "structure": "One O lies 0.74 Å inwards and 0.67 Å sideways from a site of Se, with 3 Sn at 2.11 and 2.17 (×2) Å. One H lies 0.23 Å beyond the sheet's outer plane of atoms, bridging two atoms, with 2 Sn at 2.00 Å. Around a taken site of Se, Sn–Sn has closed from 4.20 to 3.47 Å. The sheet bends by 0.2 Å across the cell."}, {"higher_by_eV": {"HSE06": 0.13}, "net_spin_μB": 0, "structure": "One O lies 0.58 Å outwards and 1.20 Å sideways from a site of Se, with 1 H at 0.98 Å and 2 Sn at 2.16 and 2.27 Å. From it, that site's other neighbours are 2 Sn at 3.51 and 3.58 Å. One H lies 0.12 Å outwards and 0.45 Å sideways from a site of Se, with 1 O at 0.98 Å. Around a taken site of Se, Sn–Sn has closed from 4.20 to 3.26 Å. The sheet bends by 0.3 Å across the cell."}]}, {"charge": -2, "method": "HSE06", "net_spin_μB": 1, "structure": "One Sn lies 1.33 Å inwards and 0.36 Å sideways from a site of Sn, with 1 O at 2.25 Å and 2 Sn at 2.97 and 3.02 Å. From it, that site's other neighbours are 2 Se at 3.13 and 3.52 Å. One O lies 0.16 Å beyond the sheet's outer plane of atoms, with 1 H at 0.96 Å and 2 Sn at 2.25 Å. One H lies 1.16 Å outwards and 0.83 Å sideways from a site of Se, with 1 O at 0.96 Å. From it, that site's other neighbours are 2 Sn at 3.53 and 3.56 Å. Those two sites are 2.70 Å apart. Of the host's atoms, these have drawn together: Se–Sn from 3.37 to 2.92 Å and Se–Sn from 3.37 to 2.97 Å. The sheet bends by 0.3 Å across the cell.", "largest_moments_μB": ["Sn 0.32", "Sn 0.27", "Se 0.06"], "Bader_charges_e": ["Sn +0.49", "O -1.30", "H +0.56"], "one_electron_levels_in_the_gap_eV": {"HSE06": ["0.57: up, filled, 72% on Sn, 25% on Se", "0.77: up, filled, 68% on Sn, 30% on Se", "0.70: down, filled, 74% on Sn, 23% on Se", "1.47: down, empty, 70% on Sn, 28% on Se"], "r²SCAN+rVV10 with spin–orbit coupling": ["0.56: filled", "0.65: filled", "0.71: filled", "1.21: empty"]}, "charge_correction_eV": 1.71, "nearest_atoms": ["Sn 0.18 0.49 -0.03", "O -0.17 -0.86 1.75", "H -0.12 -0.30 2.53", "Sn -1.94 -2.25 1.83", "Sn 2.09 2.25 1.39", "Sn 2.17 -2.21 1.76", "Sn -1.94 2.34 1.05", "Se 2.11 -1.83 -0.87", "Se -2.12 -2.07 -0.82", "Se 0.12 -4.15 1.54", "Se 2.18 2.86 -1.28", "Se -2.10 2.96 -1.55", "Sn -3.98 -0.08 -1.30", "Sn 4.13 0.03 -1.26", "Se -4.10 0.56 1.29"], "next_states_found": [{"higher_by_eV": {"HSE06": 0.04}, "net_spin_μB": 1, "structure": "One O lies 1.37 Å sideways from a site of Se, with 1 H at 0.96 Å and 2 Sn at 2.26 and 2.31 Å. From it, that site's other neighbours are 2 Sn at 3.66 and 3.73 Å. One H lies 0.69 Å outwards and 0.69 Å sideways from a site of Se, with 1 O at 0.96 Å. Around a taken site of Se, Sn–Sn has closed from 4.20 to 3.23 Å. Of the host's atoms, these have drawn together: Se–Sn from 3.37 to 2.93 Å and Sn–Sn from 4.20 to 3.11 Å. Of the host's atoms, these have drawn apart: Se–Sn from 2.82 to 3.40 Å. The sheet bends by 0.2 Å across the cell."}, {"higher_by_eV": {"HSE06": 0.09}, "net_spin_μB": 1, "structure": "One O lies 0.49 Å beyond the sheet's outer plane of atoms, with 1 H at 0.97 Å and 2 Sn at 2.21 Å. One H lies 0.26 Å outwards and 0.62 Å sideways from a site of Se, with 1 O at 0.97 Å. From it, that site's other neighbours are 3 Sn at 2.78 and 2.92 (×2) Å. Around a taken site of Se, Sn–Sn has closed from 4.20 to 3.30 Å, Sn–Sn has closed from 4.20 to 3.31 Å and Sn–Sn has closed from 4.20 to 3.58 Å. Of the host's atoms, these have drawn apart: Se–Sn from 2.82 to 3.29 Å (×2). The sheet bends by 0.4 Å across the cell."}]}], "lowest_neutral_shapes_of_the_search": [{"method": "r²SCAN+rVV10, roughly, in the small cell", "above_the_lowest_eV": 0.0, "net_spin_μB": 1, "structure": "One O lies 0.71 Å inwards and 0.56 Å sideways from a site of Se, with 1 H at 0.99 Å and 2 Sn at 2.16 and 2.27 Å. From it, that site's other neighbours are 1 Sn at 3.50 Å. One H lies 0.23 Å inwards and 0.29 Å sideways from a site of Se, with 1 O at 0.99 Å."}, {"method": "r²SCAN+rVV10, roughly, in the small cell", "above_the_lowest_eV": 0.06, "net_spin_μB": 1, "structure": "One O lies 0.12 Å outwards and 1.23 Å sideways from a site of Se, with 1 H at 0.97 Å and 2 Sn at 2.19 and 2.33 Å. From it, that site's other neighbours are 2 Sn at 3.74 and 3.93 Å. One H lies 0.84 Å outwards and 0.56 Å sideways from a site of Se, with 1 O at 0.97 Å. Around a taken site of Se, Sn–Sn has closed from 4.23 to 3.27 Å. Of the host's atoms, these have drawn together: Se–Sn from 3.36 to 2.86 Å. The sheet bends by 0.2 Å across the cell."}, {"method": "r²SCAN+rVV10, roughly, in the small cell", "above_the_lowest_eV": 0.11, "net_spin_μB": 1, "structure": "One O lies 0.73 Å inwards and 0.45 Å sideways from a site of Se, with 1 H at 0.98 Å and 2 Sn at 2.17 and 2.23 Å. From it, that site's other neighbours are 1 Sn at 3.18 Å. One H lies 0.12 Å inwards and 0.39 Å sideways from a site of Se, with 1 O at 0.98 Å. Of the host's atoms, these have drawn together: Se–Sn from 3.36 to 2.89 Å."}, {"method": "r²SCAN+rVV10, roughly, in the small cell", "above_the_lowest_eV": 0.18, "net_spin_μB": 1, "structure": "One O lies 0.26 Å outwards and 0.87 Å sideways from a site of Se, with 1 H at 0.99 Å and 2 Sn at 2.21 Å. From it, that site's other neighbours are 1 Sn at 3.52 Å. One H lies 0.51 Å inwards and 0.28 Å sideways from a site of Se, with 1 O at 0.99 Å."}], "run_times": ["r²SCAN+rVV10 single point in our DFT code (48 atoms): 23 s on 4 vCPUs (AMD EPYC).", "r²SCAN+rVV10 rough relaxations of the search, up to eight in turn, in our DFT code, 16 runs (49 atoms): 216 to 2,010 s each on 4 vCPUs (AMD EPYC 9755).", "relaxations with a learned potential, and not DFT (49 atoms): 3 s on one shared H100.", "relaxations with the learned potential PET-MAD, and not DFT (49 atoms): 131 s on 16 vCPUs (AMD EPYC).", "r²SCAN+rVV10 single point in our DFT code, 6 runs (100 to 101 atoms): 50 to 273 s each on 16 vCPUs (AMD EPYC, AMD EPYC 9755).", "r²SCAN+rVV10 relaxation in our DFT code, 15 runs (101 atoms): 194 to 913 s each on 16 vCPUs (AMD EPYC 9755, Intel Xeon 6975P-C, Intel Xeon Platinum 8488C).", "HSE06 single point in our DFT code (100 atoms): 19 s on one H200.", "HSE06 relaxation in our DFT code, 14 runs (101 atoms): 16 to 75 s each on one H100.", "HSE06 search for a lower electronic state in our DFT code, 6 runs (101 atoms): 50 to 63 s each on one H100.", "r²SCAN+rVV10 search for a lower electronic state in our DFT code, 6 runs (101 atoms): 355 to 688 s each on 16 vCPUs (AMD EPYC 9755).", "screened hybrid single point in our DFT code (100 atoms): 42 s on one H200.", "screened hybrid single point with a search for a lower electronic state in our DFT code, 4 runs (101 atoms): 62 to 190 s each on one H100.", "rev-vdW-DF2 single point in our DFT code (100 atoms): 72 s on 16 vCPUs (Intel Xeon).", "rev-vdW-DF2 relaxation with a search for a lower electronic state in our DFT code, 4 runs (101 atoms): 167 to 901 s each on 16 vCPUs (AMD EPYC 9755, Intel Xeon 6975P-C).", "r²SCAN+rVV10 spin–orbit single point in our DFT code (100 atoms): 14 s on one H200.", "r²SCAN+rVV10 spin–orbit single point with a search for a lower electronic state in our DFT code, 4 runs (101 atoms): 16 to 49 s each on one H100."]}